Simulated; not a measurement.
{"formula": "NaYPuBr6", "space_group": "P-31c", "property": "band gap", "method": {"name": "HSE06, without phonons or spin–orbit coupling", "program": "dft", "known_error": "We have no test on such magnets, and in our tests on four magnetic dioxides of actinides HSE06 missed the measured gap by 0.3 eV on average."}, "notes": ["The least direct gap is taken within one spin.", "Spin–orbit coupling, which is left out, splits the 5f bands of plutonium, and may change this gap markedly.", "HSE06 with spin–orbit coupling isn't set up here for magnets.", "The remaining notes are on the crystal's structure and ground state.", "A partly filled 5f shell has several states in r²SCAN, and a calculation can end in one that is up to 0.1 eV per atom above the lowest, with another gap and another ranking of the magnetic orders.", "r²SCAN puts the filled 5f levels of plutonium too high and the empty ones too low, so the real gap may be much wider than r²SCAN's, as it was by 1.5 to 2 eV in our tests of three dioxides.", "The ground state's two gaps alone don't show whether spin–orbit coupling has inverted the bands.", "r²SCAN+rVV10 can choose the wrong magnetic order, or give one to a crystal that really has none."], "caution": "The crystal's structure or ground state is in some doubt; see the notes after the results.", "structure": {"cell": {"a": 7.294, "c": 12.767}, "sites": [["Na", "2b", 0, 0, 0], ["Y", "2c", "1/3", "2/3", 0.25], ["Pu", "2d", "2/3", "1/3", 0.25], ["Br", "12i", 0.0188, 0.3522, 0.1238]], "relaxed_in": "r²SCAN+rVV10", "starting_structure": "a calculated one from the Alexandria database"}, "values": {"band_gap_eV": 1.44, "gap_type": "indirect, but nearly direct", "valence_top_at": "Γ", "conduction_bottom_at": "M", "least_direct_gap_eV": 1.46, "least_direct_gap_at": "M", "band_gap_with_spin_orbit_eV": null}, "ground_state": {"method": "r²SCAN+rVV10", "program": "dft", "energy_above_hull_meV_per_atom": 22, "band_gap_eV": 0.43, "band_gap_with_spin_orbit_eV": 0.2, "magnetic_order": "ferromagnetic", "kind_of_order_is_decided_in_this_method": false}, "notes_on_the_results": {"notes": ["Both edges belong to the majority spin.", "The remaining notes are on the crystal's structure and ground state.", "The ground state's moments on plutonium are the spins alone, without the orbital moments that spin–orbit coupling brings. The real moments on plutonium, and their order, may be quite different, or they may vanish.", "The magnetic order is undecided, since the lowest states are too close to rank with confidence."]}, "run_times": {"this_property": ["HSE06 single point with band energies (18 atoms, 18 k-points, bands at 2 k-points, spin-polarised): 5.0 min on 16 vCPUs (Intel Xeon).", "HSE06 single point with band energies (18 atoms, 18 k-points, bands at 2 k-points, spin-polarised): 2.7 min on 32 vCPUs (Intel Xeon).", "PBEsol+U single point, 2 runs (18 atoms, 2×2×2 k-mesh, spin-polarised): 16 to 30 s each on 4 vCPUs (Intel Xeon).", "PBEsol+U search for the lowest filling of the orbitals (18 atoms, 2×2×2 k-mesh, spin-polarised, light settings): 84 s on 4 vCPUs (Intel Xeon).", "Together these used 2.9 vCPU-hours."]}}